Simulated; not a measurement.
{"formula": "Cs3NdSb2O6", "space_group": "P-3m1", "property": "band gap", "method": {"name": "HSE06, without phonons or spin–orbit coupling, but for the values that name the coupling", "program": "our DFT code", "known_error": "In our tests on six semiconductors with 4f electrons in the core, HSE06's gap was narrower than the measured one, mostly an edge of absorption, by 0.35 eV on average and by up to 0.6."}, "notes": ["Real 4f levels can lie within the gap, and absorb light below it.", "The remaining notes are on the crystal's structure and ground state.", "Nd is calculated as trivalent, with its 4f electrons held in the core, so their moment and levels are left out. Its PAW file is pslibrary's, regenerated with an added f projector that was set by agreement with VASP.", "The ground state's values with spin–orbit coupling are our DFT code's without it, plus the changes that VASP finds in r²SCAN, since our DFT code can't add it with our PAW files that hold 4f electrons in the core."], "values": {"band_gap_eV": 3.94, "gap_type": "indirect, but nearly direct", "valence_top_at": "Γ", "conduction_bottom_at": "K", "least_direct_gap_eV": 3.95, "least_direct_gap_at": "Γ", "band_gap_with_spin_orbit_eV": 3.89, "least_direct_gap_with_spin_orbit_eV": 3.9}, "structure": {"cell": {"a": 6.358, "c": 7.935}, "sites": [["Cs", "1a", 0, 0, 0], ["Cs", "2d", "1/3", "2/3", 0.3301], ["Nd", "1b", 0, 0, 0.5], ["Sb", "2d", "1/3", "2/3", 0.7875], ["O", "6i", 0.177, 0.823, 0.6739]], "relaxed_in": "r²SCAN", "starting_structure": "a calculated one from the Alexandria database"}, "ground_state": {"method": "r²SCAN", "program": "our DFT code", "energy_above_hull_meV_per_atom": 0, "band_gap_eV": 3.28, "band_gap_with_spin_orbit_eV": 3.23, "magnetic_order_without_4f_moments": "none"}, "notes_on_the_results": {"notes": ["The gap with spin–orbit coupling is HSE06's, less the 0.05 eV that the coupling takes from the gap in VASP's r²SCAN on this structure. That is only an estimate. The least direct gap with it is estimated in the same way. The coupling can't be added in our DFT code, since our PAW files with 4f electrons in the core are only scalar-relativistic."]}, "run_times": {"this_property": ["Our DFT code, HSE06 single point with band energies (12 atoms, 18 k-points, bands at 4 k-points): 72 s on 16 vCPUs (Intel Xeon)."]}}